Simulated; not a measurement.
{"formula": "Zr5VSb2", "space_group": "I4/mcm", "property": "plasma frequency and Fermi velocity", "method": {"name": "r²SCAN", "program": "The DFT code and BoltzTraP2 26.3.1", "known_error": "In our tests on 28 metals, its plasma frequencies missed the measured ones by 13% in the median and were mostly too high, most of all in the magnets Fe and FeSn, at 1.7 and 2.6 times the measured."}, "notes": ["BoltzTraP2 interpolated the bands from 210 irreducible k-points. The sums over the Fermi surface are at 300 K, without spin–orbit coupling. The plasma frequency is Drude's, unscreened. All electrons are taken to have one mean free path λ, which isn't calculated. Correlations that make electrons heavier are left out.", "These are the figures of the magnetic order that is given, and can change much with that order."], "caution": "The crystal's structure or ground state is in some doubt; see the notes after the results.", "structure": {"cell": {"a": 11.167, "c": 5.581}, "sites": [["Zr", "4b", 0, 0.5, 0.25], ["Zr", "16k", 0.0752, 0.2071, 0], ["V", "4a", 0, 0, 0.25], ["Sb", "8h", 0.1621, 0.6621, 0]], "relaxed_in": "r²SCAN", "starting_structure": "a calculated one, made by putting other elements into a structure from the Materials Project or the Crystallography Open Database and relaxing it with the learned potential PET-OMat"}, "values": {"plasma_frequency_eV": 2.73, "rms_fermi_velocity_1e5_m_per_s": 2.65, "resistivity_times_mean_free_path_1e-16_ohm_m2": 20.1, "lowest_plasma_frequency_eV": 1.9, "highest_plasma_frequency_eV": 3.89, "resistivity_times_mean_free_path_along_best_axis_1e-16_ohm_m2": 11.1, "resistivity_times_mean_free_path_along_worst_axis_1e-16_ohm_m2": 34.1}, "ground_state": {"method": "r²SCAN", "program": "dft", "energy_above_hull_meV_per_atom": 6, "magnetic_order": "antiferromagnetic"}, "notes_on_the_results": {"notes": ["The plasma frequency is 1.90 eV in the ab plane and 3.89 along c, with a root mean square of 2.73. On their own k-mesh, these sums have 0.89 states per eV and atom at the Fermi level.", "The resistivity times λ is 34.1 × 10⁻¹⁶ Ω m² in the ab plane and 11.1 along c, with a harmonic mean of 20.1.", "The remaining notes are on the crystal's structure and ground state.", "DFT often gives a metal weak moments that the real one lacks, so this one's may not be real."]}, "run_times": {"this_property": ["r²SCAN single point with band energies, 5 runs (16 atoms, 320 k-points, spin-polarised): from 53 s (bands at 42 k-points) to 2.8 min (bands at 320 k-points) on 16 vCPUs (AMD EPYC), summing to 10 min.", "BoltzTraP2, band interpolation and Boltzmann transport, 3 runs (16 atoms, 18 bands): from 4 s (42 irreducible k-points) to 5 s (210 irreducible k-points) on 4 vCPUs (Intel Xeon), summing to 13 s.", "Together these used 2.7 vCPU-hours."]}}